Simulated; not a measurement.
{"formula": "Co5PdPt2", "space_group": "I4/mmm", "property": "magnetic ground state among collinear orders", "method": {"name": "r²SCAN", "program": "dft", "known_error": "On metals of V to Ni other than oxides and halides in our tests, it told rightly whether a magnet has a net moment or is an antiferromagnet in 82 of 96, made strong magnets' net moments 14% too large on average, and gave moments to 13 of 22 that have no magnetic order. Its competing phases and elements may have used any of our builds. Put on one zero, their energies agreed within 0.13 meV per atom in nine of ten, but about one magnetic run in fifty ended in another state."}, "notes": ["The moments are spins alone, and a site's is that within a sphere whose radius is about 0.4 of its atom's shortest bond.", "A label such as Co1 counts that element's sites, in the structure's order.", "The values with spin–orbit coupling rest on a further run, with no atom moved and the spins started along c. All the others leave it out.", "Moments that are too large can reverse the polarisation's sign, as they do in iron.", "r²SCAN puts the magnetic metals Cr, Fe and Co too low in energy beside many of their compounds, so one that has been made can seem unstable, most of all where that element is among its competing phases.", "In our tests r²SCAN made most magnetic metals' net moments too large, a few by over half. A weak moment can be several times too large, and even a large one may not be real."], "caution": "Some of these results are doubtful; see the notes after them.", "structure": {"cell": {"a": 5.258, "c": 7.349}, "sites": [["Co", "2a", 0, 0, 0], ["Co", "8f", 0.25, 0.25, 0.25], ["Pd", "2b", 0, 0, 0.5], ["Pt", "4c", 0, 0.5, 0]], "relaxed_in": "r²SCAN", "starting_structure": "a calculated one from the Alexandria database"}, "values": {"magnetic_order": "ferromagnetic", "kind_of_order_is_decided_in_this_method": true, "net_moment_μB_per_formula_unit": 11.09, "magnetisation_T": 1.27, "site_moments_μB": {"Co1": 2.07, "Co2": 2.14, "Pd": 0.36, "Pt": 0.38}, "spin_polarisation_at_fermi_level_percent": -70, "with_spin_orbit": {"sizes_of_spin_moments_μB": {"Co": 2.11, "Pd": 0.34, "Pt": 0.38}, "net_spin_moment_μB_per_formula_unit": 10.96}, "without_it_on_the_same_k_points": {"sizes_of_spin_moments_μB": {"Co": 2.11, "Pd": 0.35, "Pt": 0.38}, "net_spin_moment_μB_per_formula_unit": 10.97}, "list_of_orders": [{"order": "parallel spins", "energy_meV_per_magnetic_atom": 0}, {"order": "spins opposed in half of the Co1–Co2 pairs at 2.61 Å, none of the Co2–Co2 pairs at 2.63 Å and all at 3.67 Å", "energy_meV_per_magnetic_atom": 133}, {"order": "spins opposed in 1/4 of the Co1–Co2 pairs at 2.61 Å, 1/4 of the Co2–Co2 pairs at 2.63 Å and half at 3.67 Å", "energy_meV_per_magnetic_atom": 141}, {"order": "spins opposed in all of the Co1–Co2 pairs at 2.61 Å, none of the Co2–Co2 pairs at 2.63 Å and none at 3.67 Å", "energy_meV_per_magnetic_atom": 149}]}, "ground_state": {"method": "r²SCAN", "program": "dft", "energy_above_hull_meV_per_atom": 72}, "notes_on_the_results": {"notes": ["By their coarse meshes of k-points, the list's energies can be several meV off.", "The polarisation is averaged over about 0.1 eV, and is negative since it favours the minority spin.", "The search of magnetic orders also led to another form, with space group I4mm and 12.76 Å³ per atom, which is 3 meV per atom lower. That form is ferromagnetic, with moments of up to 2.16 μB within atomic spheres.", "This is the lowest state, but for one that is told of below, found from 12 collinear starts. The list's distances and energies, per Co, are from rougher runs with fewer k-points, on the structure relaxed from parallel spins. With the two compared states relaxed and with the full k-points, the best other state (spins opposed in 1/4 of the Co1–Co2 pairs at 2.61 Å, 1/4 of Co2–Co2 at 2.63 Å and half at 3.67 Å) lies 100 meV per Co higher. The list leaves out further states, from +161 up.", "The best other state, which lay at +141 meV per Co in the rougher runs, has relaxed into a structure that differs from the ground state's by a strain of up to 2.4% and shifts of up to 0.20 Å. A start with parallel spins that is relaxed from there ends in another form, 3 meV per atom below the one whose results are given here."]}}